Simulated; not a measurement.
{"formula": "TaPd8", "space_group": "I4/mmm", "property": "relaxed structure and formation energy", "method": {"name": "r²SCAN", "program": "dft", "known_error": "On alloys and other crystals with few anions or none in our tests, it missed measured formation enthalpies by 0.05 eV per atom and volumes by 1.5% on average. Its competing phases and elements may have used one too. Put on one zero, their energies agreed within 0.13 meV per atom in nine of ten, but about one magnetic run in fifty ended in another state."}, "notes": ["A learned potential took the relaxation's first steps, and DFT finished it. No distortion of lower symmetry was looked for, except any that an order of spins or orbitals brings, so the crystal may be unstable against one.", "The values with spin–orbit coupling rest on a further run, with no atom moved. All the others leave it out.", "The hull is built from a list of measured and predicted phases of these elements, in the same method. Most of those were relaxed by a learned potential and then loosely by DFT, which in a few left the potential's cell as it was.", "In our tests the cohesive energies of 22 transition metals missed by 0.4 eV per atom on average, and a compound carries its elements' errors in proportion.", "The states at the Fermi level are averaged over about 0.1 eV.", "A label such as Pd1 counts that element's sites, in the structure's order.", "The formation energy is relative to bcc Ta and fcc Pd (ferromagnetic in r²SCAN, unlike the real metal; the moments lower it by about 10 meV per atom).", "Our list of phases has no other structure of this formula, so none was compared."], "values": {"formation_energy_eV_per_atom": -0.328, "energy_above_hull_meV_per_atom": 0, "cohesive_energy_eV_per_atom": 4.86, "band_gap_eV": 0.0, "states_at_fermi_level_per_eV_per_atom": 0.62, "unenhanced_sommerfeld_coefficient_mJ_per_K2_per_mol_of_atoms": 1.47, "density_g_per_cm3": 12.67, "volume_Å3_per_atom": 15.03, "magnetic_order": "none", "formation_energy_with_spin_orbit_eV_per_atom": -0.327, "band_gap_with_spin_orbit_eV": 0.0, "states_at_fermi_level_with_spin_orbit_per_eV_per_atom": 0.61, "dimensions_of_bonding": 3, "is_polar": false, "nearest_neighbours_Å": {"Pd–Pd": 2.71, "Ta–Pd": 2.73}, "neighbours": {"Ta": "12 Pd (4 at 2.73 and 8 at 2.75 Å) [cuboctahedron]", "Pd1": "10 Pd at 2.71 to 2.83 Å and 2 Ta at 2.75 Å [cuboctahedron]", "Pd2": "1 Ta at 2.73 Å and 11 Pd at 2.75 to 2.84 Å [cuboctahedron]"}, "shortest_distances_of_other_pairs_Å": {"Ta–Ta": 3.93}, "lowest_mixture_of_other_formulas": [{"formula": "TaPd7", "space_group": "I4/mmm", "share_of_atoms": 0.889, "formation_energy_eV_per_atom": -0.327, "structure_is_from": "Alexandria"}, {"formula": "Pd", "share_of_atoms": 0.111}], "energy_above_that_mixture_meV_per_atom": -38}, "structure": {"cell": {"a": 8.293, "c": 3.933}, "sites": [["Ta", "2a", 0, 0, 0], ["Pd", "8h", 0.3366, 0.3366, 0], ["Pd", "8i", 0.329, 0, 0]], "relaxed_in": "r²SCAN", "before_relaxation": {"source": "a calculated one from the Open Quantum Materials Database", "space_group": "I4/mmm", "cell": {"a": 8.36, "c": 3.946}, "sites": [["Ta", "2a", 0, 0, 0], ["Pd", "8h", 0.3368, 0.3368, 0], ["Pd", "8i", 0.3293, 0, 0]]}}, "notes_on_the_results": {"notes": ["The relaxed crystal is itself among the listed phases, one from OQMD.", "No lower state came from starting with parallel spins."]}, "run_times": {"relaxation_and_ground_state": ["The learned potential PET-MAD, first guess at the structure, which DFT may not use (9 atoms): 11 s on 4 vCPUs (Intel Xeon).", "r²SCAN single point, 5 runs (9 atoms): from 7 s (81 k-points, spin-polarised) to 13 s (648 k-points) on 4 vCPUs (AMD EPYC), summing to 51 s.", "r²SCAN relaxation (9 atoms, 320 k-points, 6 steps): 16 s on 4 vCPUs (AMD EPYC).", "r²SCAN single point with band energies (9 atoms, 320 k-points, bands at 159 k-points): 6 s on 16 vCPUs (AMD EPYC).", "r²SCAN single point with density of states (9 atoms, 192 k-points, 1,536-point k-mesh for the density of states): 17 s on 4 vCPUs (AMD EPYC).", "r²SCAN+SOC single point with density of states (9 atoms, 192 k-points, 1,536-point k-mesh for the density of states): 22 s on 16 vCPUs (AMD EPYC).", "Together these used 14 vCPU-minutes."]}}